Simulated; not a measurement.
{"formula": "YF3", "space_group": "P6_3/m", "property": "point defect", "of": {"defect": "interstitial Li"}, "method": {"name": "r²SCAN supercell at one k-point, searched from several starting structures in PBEsol, corrected for its size, and set against HSE06's band edges", "program": "VASP 6.6.1, with our DFT code for the band edges and the permittivity, and pydefect 0.10.1 for the correction"}, "notes": ["Charges from +1 to −3 were calculated, in a supercell of 72 atoms whose images lie 10.2 Å apart. There, at one mean-value k-point, away from Γ, VASP relaxed eleven defect structures with PBEsol, and then, with r²SCAN, the best at each charge that the defect held. A relaxation stops, often at its first step in the second functional, once it is predicted to gain under 4 meV more in the first or 8 meV in the second, and that gain is counted. One that runs out of steps may have up to 50 meV left. The size correction (after Kumagai and Oba) uses a static permittivity of 6.4 to 9.0 by axis.", "Only its likeliest places were calculated, so a lower one may have been missed. Only the nearest neighbours are listed, so longer bonds may be left out. HSE06 often makes so wide a gap too narrow, by a few tenths of an eV or, in the widest, by over 2 eV, so levels may lie further from one edge or both than is given, and one just inside the true gap may be missed. The edges' error also passes into the formation energies of charged states, and of those with a shallow or localised carrier.", "The remaining notes are on the crystal's structure and ground state.", "The gap of a halide in r²SCAN is typically 25 to 35% too narrow, by our tests."], "caution": "Some of these results are doubtful; see the notes after them.", "structure": {"cell": {"a": 5.872, "c": 3.576}, "sites": [["Y", "2c", "1/3", "2/3", 0.25], ["F", "6h", 0.4053, 0.0855, 0.25]], "relaxed_in": "r²SCAN", "starting_structure": "a calculated one from the Open Quantum Materials Database"}, "values": {"host_band_gap_eV": 10.43, "stable_charges": [1, 0], "further_charges_may_be_stable": true, "transition_levels": [{"charges": "+1/0", "above_valence_band_eV": 8.78, "below_conduction_band_eV": 1.65, "kind": "electron localised at the defect"}], "formation_energy_with_fermi_level_at_valence_band_top_eV": {"+1": -7.52, "0": 1.27}, "formation_energy_with_fermi_level_in_mid_gap_eV": -2.3, "growth_for_these_energies": {"favours_the_defect": "most", "chemical_potentials_from_elements_at_0_K_eV": {"Li": -0.52}, "in_equilibrium_with": ["elemental Y", "solid LiYF₄ from the Materials Project"]}, "unpaired_electrons": {"+1": 0, "0": 1}, "capture_of_a_carrier": {"charge_before": 0, "captures": "hole", "zero_phonon_line_eV": 8.78, "relaxation_energy_eV": 1.68, "mean_phonon_energy_meV": 45, "huang_rhys_factor": 37.2, "classical_barrier_to_nonradiative_capture_eV": 7.5, "emission_peak_if_radiative_eV": 7.1, "emission_width_at_300_K_eV": 0.77}}, "ground_state": {"method": "r²SCAN", "program": "our DFT code", "energy_above_hull_meV_per_atom": 18, "magnetic_order": "none"}, "notes_on_the_results": {"notes": ["Aligned by the mean electrostatic potential, HSE06's valence-band top lies 1.07 eV below r²SCAN's, and its conduction-band bottom 0.45 eV above r²SCAN's, whose gap is 8.91 eV with the supercell's settings. Unless it is said below, a deep level stays put while those edges move, so its depth changes by that edge's shift.", "At the level (+1/0) the electron is localised on a single Y (one with 9 F neighbours). Its energy is taken from the orbital that it fills, in the distorted cell with that orbital empty, since r²SCAN would spread it out, and moves with the conduction-band bottom from r²SCAN to HSE06.", "At a charge of +1, it has 6 F at 2.15 to 2.23 Å. At a charge of −1, it has 4 F at 1.75 to 2.10 Å, and one F atom has moved 1.5 Å off its site. At a charge of −3, it has 3 F at 1.80 to 2.17 Å, and 2 F atoms have moved 1.2 to 1.3 Å off their sites. At a charge of 0 the defect has the localised electron. 88% of its orbital is on one Y. The Y's 9 bonds to F, of 2.28 to 2.42 Å, lengthen by between 0.02 and 0.50 Å. The Y moves 0.21 Å relative to those neighbours.", "From its element at 0 K, whatever else that would form, it costs 0.52 eV less.", "At a charge of 0 the defect can capture a hole from the valence-band top, which frees 8.78 eV. The atoms then move, by 3.1 amu^½ Å in mass-weighted distance, and give 1.68 eV to phonons, so the emission peaks at 7.10 eV. Of that relaxation, 0.59 eV is the correction for the cell's size, mostly for the ions' polarisation beyond it. The motion and its forces are only those within the cell. By the forces that set off that motion, the phonons' mean energy is 45 meV, and so the Huang–Rhys factor is 37. That makes the band 0.65 eV wide at half its height in the cold, and 0.77 eV at 300 K. The two states' parabolas cross 7.5 eV up, which is the classical barrier to capture without light. Any error in HSE06's gap passes into these energies. Stiff modes rule the phonons' mean energy, so the Huang–Rhys factor is a lower bound. The hole is taken from its band's edge, though by this method it first traps itself in this crystal, by 1.77 eV, which would lower the zero-phonon line by as much. In our tests in GaN, this method's emission peaks were 0.15 to 0.9 eV too low.", "At a charge of −1 or −3 the defect has more electrons than its kind usually holds. The extra electrons may be trapped on the host's atoms beside it, and no run shows whether they would be lower if trapped far away.", "A charge more negative than 0 would be unusual for this defect, and isn't counted. By this method an electron also traps itself in the perfect crystal, by 0.99 eV, so no more than the rest of its depth binds it to the defect. Whether a charge more negative than 0 is stable isn't known, since that turns on an energy that this method can't give.", "These numbers aren't settled, and are only for information. With the Fermi level at the valence-band top, the formation energy came out at 11.25 eV at a charge of −1, 21.37 eV at −2 and 31.35 eV at −3. Counted from the valence-band top, the runs put the level (0/−1) at 9.98 eV and the level (−1/−3) at 10.05 eV.", "F₂ is taken as no richer than at 1000 K and 1 bar, and all else is at 0 K. With the Fermi level less than 7.52 eV above the valence-band top its energy is below zero, so it would form until it had pushed the Fermi level back.", "The remaining notes are on the crystal's structure and ground state.", "The crystal lies 18 meV per atom above another structure of this formula, a measured one (COD 4124705) in space group Pnma."], "on_the_method": {"known_error": "This sort of defect wasn't checked systematically, but donors' levels deeper than 0.1 eV were 0.4 eV from measured ones on average, and anion vacancies' 0.6 eV; formation energies were 0.5 eV off for Schottky and Frenkel pairs, nearly all in halides, and a like calculation of neutral oxygen vacancies was 0.8 eV off."}}, "run_times": {"this_property": ["Our DFT code, r²SCAN single point (8 atoms, 112 k-points): 5 s on 4 vCPUs (AMD EPYC).", "Our DFT code, HSE06 single point with band energies (8 atoms, 96 k-points, bands at 1 k-point): 14 s on 16 vCPUs (AMD EPYC).", "Our DFT code, r²SCAN single point with band energies (8 atoms, 200 k-points, bands at 4 k-points): 6 s on 4 vCPUs (AMD EPYC).", "Our DFT code, r²SCAN DFPT Γ-point phonons, permittivity and Born charges with their ground state (8 atoms, 112 k-points, further k-points of its own for the field's response): 13 s on 16 vCPUs (AMD EPYC).", "pydefect, finite-size charge corrections, 19 runs: 2 to 4 s each on 4 vCPUs (AMD EPYC), summing to 60 s.", "Its runs, timed or not, include those on the perfect crystal, and any on an element, but not those behind its hull of competing phases."]}}